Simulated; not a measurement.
{"formula": "BaLaAuTe2S", "space_group": "Cmcm", "property": "dielectric response", "method": {"name": "r²SCAN perturbation theory for the field, and r²SCAN+rVV10 finite displacements for the vibrations, at 0 K", "program": "dft", "known_error": "In our tests against measurements, in r²SCAN, electronic permittivities over 5, in transition metals' compounds, were typically 16% too high (12 crystals)."}, "notes": ["In our tests on crystals that have gaps under 1.5 eV and no Pb or Bi, the electronic permittivity was up to 40% off.", "The indices and the reflectance, at normal incidence, hold well below the gap and above the vibrations, and the polarisability is by Clausius and Mossotti's relation. A single permittivity is a mean over directions, and the single index and the reflectance follow from the mean electronic permittivity. The principal indices are listed lowest first, and the birefringence is their spread.", "Tensors have x along a and y in the plane of a and b, and a Born tensor is that of the atom at its site's listed position, with a row for each direction of the field.", "The listed frequencies are harmonic, at Γ and transverse, with each degenerate set given once, and a negative one is imaginary. Stability away from Γ wasn't calculated.", "The values leave out spin–orbit coupling.", "The remaining notes are on the crystal's structure and ground state.", "Without spin–orbit coupling, a narrow gap in r²SCAN+rVV10 of a compound of Sb, Te, Hg or Tl can be too wide as well as too narrow."], "caution": "Some of these results are doubtful; see the notes after them.", "structure": {"cell": {"a": 4.458, "b": 14.866, "c": 10.985}, "sites": [["Ba", "4c", 0, 0.2761, 0.25], ["La", "4a", 0, 0, 0], ["Au", "4c", 0, 0.5256, 0.25], ["Te", "8f", 0, 0.3507, 0.5624], ["S", "4c", 0, 0.931, 0.25]], "relaxed_in": "r²SCAN+rVV10", "starting_structure": "a calculated one from the Open Quantum Materials Database"}, "values": {"static_permittivity": null, "electronic_permittivity": 8.21, "ionic_permittivity": null, "refractive_index": 2.86, "principal_refractive_indices": [2.834, 2.858, 2.901], "birefringence": 0.066, "reflectance_below_the_gap": 0.233, "electronic_polarisability_Å3_per_formula_unit": 30.7, "static_permittivity_tensor": null, "electronic_permittivity_tensor": [[8.41, 0, 0], [0, 8.03, 0], [0, 0, 8.17]], "born_charges_e": [{"site": "Ba", "mean": 2.96, "tensor": [[2.51, 0, 0], [0, 3.54, 0], [0, 0, 2.83]]}, {"site": "La", "mean": 3.77, "tensor": [[4.23, 0, 0], [0, 2.69, 1.01], [0, 0.48, 4.38]]}, {"site": "Au", "mean": 0.82, "tensor": [[1.12, 0, 0], [0, 0.79, 0], [0, 0, 0.55]]}, {"site": "Te", "mean": -2.33, "tensor": [[-2.47, 0, 0], [0, -2.34, 0.24], [0, 0.44, -2.18]]}, {"site": "S", "mean": -2.89, "tensor": [[-2.93, 0, 0], [0, -2.33, 0], [0, 0, -3.39]]}], "infrared_active_frequencies_cm-1": [-21, 51, 55, 63, 79, 85, 89, 107, 114, 116, 139, 143, 149, 177, 198, 200], "permittivity_that_each_adds": null, "other_optical_frequencies_cm-1": [-15, 45, 47, 48, 59, 72, 82, 89, 98, 103, 113, 115, 133, 134, 173, 200, 245], "highest_polar_longitudinal_frequency_cm-1": 235}, "ground_state": {"method": "r²SCAN+rVV10", "program": "dft", "energy_above_hull_meV_per_atom": 52, "magnetic_order": "none"}, "notes_on_the_results": {"notes": ["The least direct gap is only 1.32 eV in r²SCAN+rVV10, whose gaps are usually too narrow, so the electronic permittivity and the figures that grow with it may be too large. In our tests r²SCAN's ε∞ was 7% above measurement in GaAs, but 29% in Cu₂O, whose band edge has d states.", "The static permittivity is too unsure to count as a result. A vibration at Γ is imaginary, at 21i cm⁻¹, so in r²SCAN+rVV10 the crystal would distort, unless zero-point motion or heat holds it. The ions' response holds only at a minimum. Moving the atoms along the vibration at 21i cm⁻¹ would lower the space group to Ama2. From the electrons and the real vibrations alone, the static permittivity would be 15.6 along a, 14.5 along b and 16.0 along c, with a mean of 15.4. That leaves out a polar vibration that came out imaginary or at zero, so a real crystal's value may be far higher for a field along that vibration's dipole.", "The lowest optical vibration's kinetic energy is 73% Au and 16% Te, and the highest one's 98% S.", "The structure's symmetry forbids piezoelectricity."]}, "run_times": {"this_property": ["r²SCAN+rVV10 finite-difference Γ-point phonons with their ground state, 2 runs (12 atoms): 4.0 min (80 k-points) and 8.2 min (288 k-points) on 16 vCPUs (Intel Xeon).", "r²SCAN DFPT permittivity and Born charges with their ground state (12 atoms, 80 k-points, further k-points of its own for the field's response): 66 s on 16 vCPUs (AMD EPYC).", "Together these used 3.5 vCPU-hours."]}}